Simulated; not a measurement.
{"material": "amorphous La₀.₇Ta₀.₃O₁.₅₄N₀.₁₇ on GaN", "family": "amorphous insulators on GaN and silicon carbide", "design": {"channel": "GaN", "host": "La", "guest": "Ta", "share": 0.3, "nitrogen": 0.1}, "what": "one periodic stack of amorphous La₀.₇Ta₀.₃O₁.₅₄N₀.₁₇ and GaN(0001), with two interfaces", "formula": "Ga120La26Ta11H18N127O65", "method": "Quenched from the melt with the learned potential PET-MAD, and partly relaxed in r²SCAN with the channel's inner planes held. The barriers use this stack's line-up, HSE06 edges for the channel, and dielectric-dependent PBE0 edges for the vibrating glass. The channel is two mirrored halves, whose backs are capped with hydrogen and face each other across a gap.", "check_against_measurements": {"summary": "Barriers for holes were compared with 18 photoemission values from three groups, mostly of simple oxides on GaN. A change of insulator within one group's values was 0.63 eV off, against 1.03 eV for predicting no change, but among the metal oxides alone it was hardly better than predicting no change. Barriers for electrons failed the same check (1.6 eV off, no better than no change), and oxynitrides, the interface's own dipole and the other properties are unchecked.", "properties": {"barrier for holes": {"bar": "missed, with an error in a change of 0.63 eV, where 0.5 was allowed and predicting no change gives 1.03", "least_change_taken_as_resolved": "0.65 eV"}}, "failed": {"barrier for electrons": "an error in a change of 1.63 eV, against a bar of 0.50 and 1.60 for predicting no change"}}, "known_limit": "Against 12 measured cases on GaN and SiC, ten of this method's conduction edges were within about 0.8 eV, as often high as low. MgO's was about 3 eV too low, and that of an oxide of Al and Ti 1.5 eV too high. So a change in the barrier for electrons between insulators was no better than predicting none.", "caveats": ["By our own rule, a cell is partly crystallised if its cations' strongest Bragg peak is over half a perfect crystal's. Glassy ones have 0.15 to 0.4 of it, and some lie between.", "The hybrid's gaps of these glasses can miss those of real films by about 2 eV either way. Silica's is 9.9 eV against a measured 8.9 (Afanas'ev and Stesmans, 2000), and MgO's barriers on GaN are 2.3 eV for holes and 0.1 for electrons, against a measured 1.2 and 2.8 (Supardan and colleagues, 2019)."], "against_photoemission": "This very pair wasn't compared. In the check's La₂O₃ on GaN, the barrier for holes is 0.97 eV below one group's measured value. Nitrogen moves the valence edge, and this design may miss by another amount.", "quench_ps": 13.8, "partly_crystallised": false, "strongest_bragg_peak_of_the_cations": 0.323, "barriers_ev": {"electrons": 1.673, "holes": 0.23}, "r2scan_gap_at_one_k_point_ev": 2.227, "largest_force_left_ev_angstrom": 0.551, "structure_from_learned_potential": {"lattice_angstrom": [[9.567, 5.524, 0.0], [-9.567, 5.524, 0.0], [0.0, 0.0, 47.006]], "sites_fractional": [["Ga", 0.9922, 0.495, 0.6002], ["Ga", 0.1708, 0.8349, 0.5987], ["Ga", 0.0166, 0.004, 0.5961], ["Ga", 0.1635, 0.33, 0.596], ["Ga", 0.3347, 0.6676, 0.5965], ["Ga", 0.3088, 0.1503, 0.5953], ["Ga", 0.4937, 0.4933, 0.5862], ["Ga", 0.6647, 0.828, 0.597], ["Ga", 0.502, 0.9995, 0.5994], ["Ga", 0.6532, 0.3311, 0.5963], ["Ga", 0.8312, 0.6614, 0.5972], ["Ga", 0.8319, 0.1653, 0.5991], ["N", 0.1626, 0.662, 0.5851], ["N", 0.3351, 0.9976, 0.5837], ["N", 0.1618, 0.172, 0.5791], ["N", 0.3295, 0.5005, 0.5826], ["N", 0.5009, 0.833, 0.5832], ["N", 0.4823, 0.3201, 0.5819], ["N", 0.6648, 0.6608, 0.5823], ["N", 0.8382, 0.9974, 0.5859], ["N", 0.6647, 0.1666, 0.5844], ["N", 0.8282, 0.4945, 0.5837], ["N", 0.0, 0.8281, 0.5843], ["N", 0.9967, 0.3329, 0.5846], ["Ga", 0.165, 0.6657, 0.5426], ["Ga", 0.334, 0.9988, 0.542], ["Ga", 0.1663, 0.1675, 0.5394], ["Ga", 0.3298, 0.5001, 0.5402], ["Ga", 0.5001, 0.8339, 0.5418], ["Ga", 0.4982, 0.329, 0.54], ["Ga", 0.6694, 0.6689, 0.5403], ["Ga", 0.835, 0.0009, 0.5427], ["Ga", 0.6664, 0.1658, 0.5425], ["Ga", 0.8337, 0.4993, 0.5421], ["Ga", 0.0007, 0.8328, 0.542], ["Ga", 0.9987, 0.3334, 0.5425], ["N", 0.0, 0.5, 0.528], ["N", 0.1667, 0.8333, 0.528], ["N", 0.0, 0.0, 0.528], ["N", 0.1667, 0.3333, 0.528], ["N", 0.3333, 0.6667, 0.528], ["N", 0.3333, 0.1667, 0.528], ["N", 0.5, 0.5, 0.528], ["N", 0.6667, 0.8333, 0.528], ["N", 0.5, 0.0, 0.528], ["N", 0.6667, 0.3333, 0.528], ["N", 0.8333, 0.6667, 0.528], ["N", 0.8333, 0.1667, 0.528], ["Ga", 0.0, 0.5, 0.4864], ["Ga", 0.1667, 0.8333, 0.4864], ["Ga", 0.0, 0.0, 0.4864], ["Ga", 0.1667, 0.3333, 0.4864], ["Ga", 0.3333, 0.6667, 0.4864], ["Ga", 0.3333, 0.1667, 0.4864], ["Ga", 0.5, 0.5, 0.4864], ["Ga", 0.6667, 0.8333, 0.4864], ["Ga", 0.5, 0.0, 0.4864], ["Ga", 0.6667, 0.3333, 0.4864], ["Ga", 0.8333, 0.6667, 0.4864], ["Ga", 0.8333, 0.1667, 0.4864], ["N", 0.1667, 0.6667, 0.4728], ["N", 0.3333, 1.0, 0.4728], ["N", 0.1667, 0.1667, 0.4728], ["N", 0.3333, 0.5, 0.4728], ["N", 0.5, 0.8333, 0.4728], ["N", 0.5, 0.3333, 0.4728], ["N", 0.6667, 0.6667, 0.4728], ["N", 0.8333, 1.0, 0.4728], ["N", 0.6667, 0.1667, 0.4728], ["N", 0.8333, 0.5, 0.4728], ["N", 0.0, 0.8333, 0.4728], ["N", 1.0, 0.3333, 0.4728], ["Ga", 0.1667, 0.6667, 0.4311], ["Ga", 0.3333, 1.0, 0.4311], ["Ga", 0.1667, 0.1667, 0.4311], ["Ga", 0.3333, 0.5, 0.4311], ["Ga", 0.5, 0.8333, 0.4311], ["Ga", 0.5, 0.3333, 0.4311], ["Ga", 0.6667, 0.6667, 0.4311], ["Ga", 0.8333, 1.0, 0.4311], ["Ga", 0.6667, 0.1667, 0.4311], ["Ga", 0.8333, 0.5, 0.4311], ["Ga", 0.0, 0.8333, 0.4311], ["Ga", 1.0, 0.3333, 0.4311], ["N", 0.0, 0.5, 0.4175], ["N", 0.1667, 0.8333, 0.4175], ["N", 0.0, 0.0, 0.4175], ["N", 0.1667, 0.3333, 0.4175], ["N", 0.3333, 0.6667, 0.4175], ["N", 0.3333, 0.1667, 0.4175], ["N", 0.5, 0.5, 0.4175], ["N", 0.6667, 0.8333, 0.4175], ["N", 0.5, 0.0, 0.4175], ["N", 0.6667, 0.3333, 0.4175], ["N", 0.8333, 0.6667, 0.4175], ["N", 0.8333, 0.1667, 0.4175], ["Ga", 0.0, 0.5, 0.3759], ["Ga", 0.1667, 0.8333, 0.3759], ["Ga", 0.0, 0.0, 0.3759], ["Ga", 0.1667, 0.3333, 0.3759], ["Ga", 0.3333, 0.6667, 0.3759], ["Ga", 0.3333, 0.1667, 0.3759], ["Ga", 0.5, 0.5, 0.3759], ["Ga", 0.6667, 0.8333, 0.3759], ["Ga", 0.5, 0.0, 0.3759], ["Ga", 0.6667, 0.3333, 0.3759], ["Ga", 0.8333, 0.6667, 0.3759], ["Ga", 0.8333, 0.1667, 0.3759], ["N", 0.1667, 0.6667, 0.3623], ["N", 0.3333, 1.0, 0.3623], ["N", 0.1667, 0.1667, 0.3623], ["N", 0.3333, 0.5, 0.3623], ["N", 0.5, 0.8333, 0.3623], ["N", 0.5, 0.3333, 0.3623], ["N", 0.6667, 0.6667, 0.3623], ["N", 0.8333, 1.0, 0.3623], ["N", 0.6667, 0.1667, 0.3623], ["N", 0.8333, 0.5, 0.3623], ["N", 0.0, 0.8333, 0.3623], ["N", 1.0, 0.3333, 0.3623], ["H", 0.3333, 1.0, 0.3406], ["H", 0.1667, 0.1667, 0.3406], ["H", 0.3333, 0.5, 0.3406], ["H", 0.5, 0.8333, 0.3406], ["H", 0.6667, 0.6667, 0.3406], ["H", 0.6667, 0.1667, 0.3406], ["H", 0.8333, 0.5, 0.3406], ["H", 0.0, 0.8333, 0.3406], ["H", 1.0, 0.3333, 0.3406], ["Ga", 0.0051, 0.4989, 0.9979], ["Ga", 0.1677, 0.8298, 0.9997], ["Ga", 0.0045, 0.9964, 0.002], ["Ga", 0.1641, 0.3296, 0.9998], ["Ga", 0.3331, 0.6674, 0.003], ["Ga", 0.3318, 0.1625, 0.9997], ["Ga", 0.4995, 0.4965, 0.0088], ["Ga", 0.6715, 0.8322, 0.0014], ["Ga", 0.501, 0.999, 0.9998], ["Ga", 0.6701, 0.3286, 0.9967], ["Ga", 0.841, 0.6629, 0.9988], ["Ga", 0.8386, 0.161, 0.0004], ["N", 0.1652, 0.6632, 0.0147], ["N", 0.3348, 0.9986, 0.0136], ["N", 0.1697, 0.1674, 0.0138], ["N", 0.3324, 0.4972, 0.0145], ["N", 0.504, 0.8338, 0.0136], ["N", 0.5031, 0.3297, 0.0129], ["N", 0.6701, 0.6628, 0.0135], ["N", 0.8365, 0.9959, 0.015], ["N", 0.6701, 0.1643, 0.0125], ["N", 0.835, 0.4931, 0.0122], ["N", 0.0004, 0.8285, 0.0143], ["N", 0.0007, 0.3317, 0.0136], ["Ga", 0.1649, 0.666, 0.0556], ["Ga", 0.3331, 0.9991, 0.0551], ["Ga", 0.1672, 0.167, 0.0554], ["Ga", 0.331, 0.4993, 0.0566], ["Ga", 0.5009, 0.8344, 0.0555], ["Ga", 0.5009, 0.3301, 0.0558], ["Ga", 0.6699, 0.6685, 0.0561], ["Ga", 0.8343, 0.0004, 0.0559], ["Ga", 0.6675, 0.1667, 0.0546], ["Ga", 0.8339, 0.4986, 0.0542], ["Ga", 0.0002, 0.8324, 0.0554], ["Ga", 0.9998, 0.3338, 0.055], ["N", 0.0, 0.5, 0.0689], ["N", 0.1667, 0.8333, 0.0689], ["N", 0.0, 0.0, 0.0689], ["N", 0.1667, 0.3333, 0.0689], ["N", 0.3333, 0.6667, 0.0689], ["N", 0.3333, 0.1667, 0.0689], ["N", 0.5, 0.5, 0.0689], ["N", 0.6667, 0.8333, 0.0689], ["N", 0.5, 0.0, 0.0689], ["N", 0.6667, 0.3333, 0.0689], ["N", 0.8333, 0.6667, 0.0689], ["N", 0.8333, 0.1667, 0.0689], ["Ga", 0.0, 0.5, 0.1105], ["Ga", 0.1667, 0.8333, 0.1105], ["Ga", 0.0, 0.0, 0.1105], ["Ga", 0.1667, 0.3333, 0.1105], ["Ga", 0.3333, 0.6667, 0.1105], ["Ga", 0.3333, 0.1667, 0.1105], ["Ga", 0.5, 0.5, 0.1105], ["Ga", 0.6667, 0.8333, 0.1105], ["Ga", 0.5, 0.0, 0.1105], ["Ga", 0.6667, 0.3333, 0.1105], ["Ga", 0.8333, 0.6667, 0.1105], ["Ga", 0.8333, 0.1667, 0.1105], ["N", 0.1667, 0.6667, 0.1241], ["N", 0.3333, 1.0, 0.1241], ["N", 0.1667, 0.1667, 0.1241], ["N", 0.3333, 0.5, 0.1241], ["N", 0.5, 0.8333, 0.1241], ["N", 0.5, 0.3333, 0.1241], ["N", 0.6667, 0.6667, 0.1241], ["N", 0.8333, 1.0, 0.1241], ["N", 0.6667, 0.1667, 0.1241], ["N", 0.8333, 0.5, 0.1241], ["N", 0.0, 0.8333, 0.1241], ["N", 1.0, 0.3333, 0.1241], ["Ga", 0.1667, 0.6667, 0.1658], ["Ga", 0.3333, 1.0, 0.1658], ["Ga", 0.1667, 0.1667, 0.1658], ["Ga", 0.3333, 0.5, 0.1658], ["Ga", 0.5, 0.8333, 0.1658], ["Ga", 0.5, 0.3333, 0.1658], ["Ga", 0.6667, 0.6667, 0.1658], ["Ga", 0.8333, 1.0, 0.1658], ["Ga", 0.6667, 0.1667, 0.1658], ["Ga", 0.8333, 0.5, 0.1658], ["Ga", 0.0, 0.8333, 0.1658], ["Ga", 1.0, 0.3333, 0.1658], ["N", 0.0, 0.5, 0.1794], ["N", 0.1667, 0.8333, 0.1794], ["N", 0.0, 0.0, 0.1794], ["N", 0.1667, 0.3333, 0.1794], ["N", 0.3333, 0.6667, 0.1794], ["N", 0.3333, 0.1667, 0.1794], ["N", 0.5, 0.5, 0.1794], ["N", 0.6667, 0.8333, 0.1794], ["N", 0.5, 0.0, 0.1794], ["N", 0.6667, 0.3333, 0.1794], ["N", 0.8333, 0.6667, 0.1794], ["N", 0.8333, 0.1667, 0.1794], ["Ga", 0.0, 0.5, 0.221], ["Ga", 0.1667, 0.8333, 0.221], ["Ga", 0.0, 0.0, 0.221], ["Ga", 0.1667, 0.3333, 0.221], ["Ga", 0.3333, 0.6667, 0.221], ["Ga", 0.3333, 0.1667, 0.221], ["Ga", 0.5, 0.5, 0.221], ["Ga", 0.6667, 0.8333, 0.221], ["Ga", 0.5, 0.0, 0.221], ["Ga", 0.6667, 0.3333, 0.221], ["Ga", 0.8333, 0.6667, 0.221], ["Ga", 0.8333, 0.1667, 0.221], ["N", 0.1667, 0.6667, 0.2346], ["N", 0.3333, 1.0, 0.2346], ["N", 0.1667, 0.1667, 0.2346], ["N", 0.3333, 0.5, 0.2346], ["N", 0.5, 0.8333, 0.2346], ["N", 0.5, 0.3333, 0.2346], ["N", 0.6667, 0.6667, 0.2346], ["N", 0.8333, 1.0, 0.2346], ["N", 0.6667, 0.1667, 0.2346], ["N", 0.8333, 0.5, 0.2346], ["N", 0.0, 0.8333, 0.2346], ["N", 1.0, 0.3333, 0.2346], ["H", 0.3333, 1.0, 0.2563], ["H", 0.1667, 0.1667, 0.2563], ["H", 0.3333, 0.5, 0.2563], ["H", 0.5, 0.8333, 0.2563], ["H", 0.6667, 0.6667, 0.2563], ["H", 0.6667, 0.1667, 0.2563], ["H", 0.8333, 0.5, 0.2563], ["H", 0.0, 0.8333, 0.2563], ["H", 1.0, 0.3333, 0.2563], ["O", 0.1841, 0.6732, 0.6862], ["N", 0.0301, 0.4478, 0.8365], ["La", 0.3801, 0.8217, 0.7936], ["La", 0.8017, 0.8978, 0.8737], ["O", 0.2839, 0.8763, 0.7524], ["La", 0.0748, 0.2243, 0.8462], ["O", 0.4638, 0.2965, 0.9151], ["Ta", 0.7171, 0.142, 0.8353], ["O", 0.0348, 0.7572, 0.8153], ["O", 0.3032, 0.9507, 0.8363], ["O", 0.971, 0.9892, 0.8215], ["La", 0.9937, 0.7085, 0.6676], ["O", 0.5788, 0.9552, 0.831], ["O", 0.1844, 0.3202, 0.6344], ["O", 0.8179, 0.6517, 0.6361], ["O", 0.013, 0.9974, 0.9629], ["O", 0.1961, 0.8197, 0.6386], ["O", 0.1657, 0.0494, 0.6246], ["O", 0.0308, 0.4923, 0.9586], ["La", 0.7332, 0.8678, 0.7967], ["O", 0.0049, 0.8477, 0.8671], ["O", 0.6529, 0.3098, 0.9571], ["O", 0.7223, 0.7193, 0.8399], ["O", 0.4901, 0.3847, 0.86], ["O", 0.8201, 0.805, 0.9179], ["La", 0.1454, 0.4459, 0.6666], ["O", 0.857, 0.1382, 0.9618], ["La", 0.1358, 0.6614, 0.7357], ["La", 0.4162, 0.2288, 0.8203], ["Ta", 0.9467, 0.3956, 0.7992], ["O", 0.7239, 0.7319, 0.7607], ["O", 0.2142, 0.0389, 0.7938], ["N", 0.6312, 0.2492, 0.8442], ["La", 0.8951, 0.8496, 0.7234], ["O", 0.3385, 0.6579, 0.6375], ["O", 0.8188, 0.1645, 0.6383], ["O", 0.2487, 0.2369, 0.7461], ["La", 0.4754, 0.0461, 0.7277], ["La", 0.8754, 0.1818, 0.7322], ["O", 0.3643, 0.1461, 0.6979], ["O", 0.0382, 0.6277, 0.8808], ["O", 0.3408, 0.172, 0.9605], ["Ta", 0.5874, 0.3112, 0.8819], ["O", 0.4779, 0.6826, 0.8042], ["La", 0.5934, 0.5696, 0.6558], ["La", 0.5117, 0.8128, 0.9312], ["O", 0.9311, 0.6563, 0.7204], ["N", 0.8277, 0.1961, 0.8008], ["La", 0.0437, 0.7734, 0.924], ["Ta", 0.1315, 0.1308, 0.7757], ["La", 0.2314, 0.2467, 0.9239], ["Ta", 0.2035, 0.5221, 0.9377], ["Ta", 0.1475, 0.5446, 0.8705], ["O", 0.5404, 0.2744, 0.743], ["La", 0.3458, 0.4724, 0.7743], ["La", 0.1785, 0.1465, 0.6693], ["La", 0.868, 0.6023, 0.8463], ["O", 0.9753, 0.4834, 0.6406], ["Ta", 0.1099, 0.933, 0.8336], ["N", 0.744, 0.4683, 0.8964], ["La", 0.7371, 0.3026, 0.6622], ["O", 0.6246, 0.4192, 0.6916], ["O", 0.3282, 0.6666, 0.9643], ["O", 0.0275, 0.2541, 0.6952], ["O", 0.6093, 0.35, 0.6332], ["O", 0.3292, 0.6488, 0.7521], ["O", 0.5529, 0.7804, 0.8831], ["O", 0.5753, 0.9277, 0.7642], ["N", 0.5835, 0.1473, 0.9035], ["O", 0.9451, 0.0326, 0.7611], ["O", 0.2639, 0.6764, 0.9097], ["La", 0.7056, 0.9638, 0.667], ["O", 0.2173, 0.1284, 0.851], ["O", 0.0677, 0.4081, 0.9071], ["O", 0.156, 0.8166, 0.962], ["O", 0.3607, 0.3931, 0.6848], ["O", 0.7311, 0.0051, 0.9168], ["O", 0.5192, 0.4332, 0.7957], ["O", 0.6873, 0.8292, 0.9622], ["O", 0.299, 0.6891, 0.8502], ["O", 0.4977, 0.4976, 0.7364], ["O", 0.4641, 0.8553, 0.6923], ["Ta", 0.4574, 0.3369, 0.7118], ["O", 0.8314, 0.4729, 0.7982], ["La", 0.6917, 0.5013, 0.7622], ["La", 0.5467, 0.7467, 0.7282], ["N", 0.4964, 0.9716, 0.6394], ["O", 0.4974, 0.0054, 0.9597], ["O", 0.0239, 0.9227, 0.6828], ["O", 0.3675, 0.505, 0.9269], ["La", 0.8231, 0.2679, 0.9262], ["La", 0.6491, 0.5353, 0.934], ["La", 0.3998, 0.9062, 0.8733], ["O", 0.6472, 0.7898, 0.6349], ["O", 0.7691, 0.9644, 0.7149], ["O", 0.8369, 0.6392, 0.9603], ["O", 0.699, 0.1665, 0.7021], ["N", 0.1725, 0.2787, 0.8005], ["La", 0.4737, 0.5943, 0.8501], ["O", 0.6795, 0.7175, 0.6916], ["O", 0.9982, 0.0834, 0.9093], ["O", 0.2409, 0.4304, 0.8678], ["Ta", 0.456, 0.1205, 0.9347], ["Ta", 0.3517, 0.8142, 0.6575], ["Ta", 0.864, 0.9784, 0.9389], ["O", 0.0379, 0.4356, 0.7636], ["O", 0.3031, 0.9832, 0.9136], ["O", 0.1707, 0.3478, 0.9607], ["O", 0.8332, 0.1343, 0.8632]]}, "structure_after_r2scan": {"lattice_angstrom": [[9.567, 5.524, 0.0], [-9.567, 5.524, 0.0], [0.0, 0.0, 47.006]], "sites_fractional": [["Ga", 0.9928, 0.5011, 0.5998], ["Ga", 0.1713, 0.8377, 0.598], ["Ga", 0.0179, 0.0097, 0.5968], ["Ga", 0.1618, 0.3338, 0.5961], ["Ga", 0.3364, 0.6719, 0.5975], ["Ga", 0.3114, 0.1559, 0.5965], ["Ga", 0.4947, 0.497, 0.5874], ["Ga", 0.6685, 0.8383, 0.5975], ["Ga", 0.5013, 0.0026, 0.5986], ["Ga", 0.6502, 0.3261, 0.5962], ["Ga", 0.8235, 0.6584, 0.5989], ["Ga", 0.8314, 0.1749, 0.5996], ["N", 0.1652, 0.6664, 0.5847], ["N", 0.3336, 0.0019, 0.5834], ["N", 0.1638, 0.1763, 0.5793], ["N", 0.3303, 0.5042, 0.583], ["N", 0.5011, 0.8349, 0.583], ["N", 0.4834, 0.325, 0.5817], ["N", 0.6642, 0.6666, 0.583], ["N", 0.8414, 0.0067, 0.5858], ["N", 0.6636, 0.1665, 0.583], ["N", 0.8244, 0.495, 0.5839], ["N", 0.9964, 0.8287, 0.5856], ["N", 0.997, 0.3388, 0.584], ["Ga", 0.1658, 0.6661, 0.5427], ["Ga", 0.3341, 1.0, 0.5421], ["Ga", 0.1666, 0.1679, 0.5399], ["Ga", 0.33, 0.5005, 0.5408], ["Ga", 0.5001, 0.8339, 0.542], ["Ga", 0.498, 0.3297, 0.5403], ["Ga", 0.6693, 0.6695, 0.541], ["Ga", 0.8358, 0.0027, 0.5432], ["Ga", 0.6664, 0.1657, 0.5421], ["Ga", 0.833, 0.4992, 0.5425], ["Ga", 0.9998, 0.8326, 0.5427], ["Ga", 0.9985, 0.3339, 0.5426], ["N", 0.0, 0.5, 0.528], ["N", 0.1667, 0.8333, 0.528], ["N", 0.0, 0.0, 0.528], ["N", 0.1667, 0.3333, 0.528], ["N", 0.3333, 0.6667, 0.528], ["N", 0.3333, 0.1667, 0.528], ["N", 0.5, 0.5, 0.528], ["N", 0.6667, 0.8333, 0.528], ["N", 0.5, 0.0, 0.528], ["N", 0.6667, 0.3333, 0.528], ["N", 0.8333, 0.6667, 0.528], ["N", 0.8333, 0.1667, 0.528], ["Ga", 0.0, 0.5, 0.4864], ["Ga", 0.1667, 0.8333, 0.4864], ["Ga", 0.0, 0.0, 0.4864], ["Ga", 0.1667, 0.3333, 0.4864], ["Ga", 0.3333, 0.6667, 0.4864], ["Ga", 0.3333, 0.1667, 0.4864], ["Ga", 0.5, 0.5, 0.4864], ["Ga", 0.6667, 0.8333, 0.4864], ["Ga", 0.5, 0.0, 0.4864], ["Ga", 0.6667, 0.3333, 0.4864], ["Ga", 0.8333, 0.6667, 0.4864], ["Ga", 0.8333, 0.1667, 0.4864], ["N", 0.1667, 0.6667, 0.4728], ["N", 0.3333, 1.0, 0.4728], ["N", 0.1667, 0.1667, 0.4728], ["N", 0.3333, 0.5, 0.4728], ["N", 0.5, 0.8333, 0.4728], ["N", 0.5, 0.3333, 0.4728], ["N", 0.6667, 0.6667, 0.4728], ["N", 0.8333, 1.0, 0.4728], ["N", 0.6667, 0.1667, 0.4728], ["N", 0.8333, 0.5, 0.4728], ["N", 0.0, 0.8333, 0.4728], ["N", 1.0, 0.3333, 0.4728], ["Ga", 0.1667, 0.6667, 0.4311], ["Ga", 0.3333, 1.0, 0.4311], ["Ga", 0.1667, 0.1667, 0.4311], ["Ga", 0.3333, 0.5, 0.4311], ["Ga", 0.5, 0.8333, 0.4311], ["Ga", 0.5, 0.3333, 0.4311], ["Ga", 0.6667, 0.6667, 0.4311], ["Ga", 0.8333, 1.0, 0.4311], ["Ga", 0.6667, 0.1667, 0.4311], ["Ga", 0.8333, 0.5, 0.4311], ["Ga", 0.0, 0.8333, 0.4311], ["Ga", 1.0, 0.3333, 0.4311], ["N", 0.0, 0.5, 0.4175], ["N", 0.1667, 0.8333, 0.4175], ["N", 0.0, 0.0, 0.4175], ["N", 0.1667, 0.3333, 0.4175], ["N", 0.3333, 0.6667, 0.4175], ["N", 0.3333, 0.1667, 0.4175], ["N", 0.5, 0.5, 0.4175], ["N", 0.6667, 0.8333, 0.4175], ["N", 0.5, 0.0, 0.4175], ["N", 0.6667, 0.3333, 0.4175], ["N", 0.8333, 0.6667, 0.4175], ["N", 0.8333, 0.1667, 0.4175], ["Ga", 0.0, 0.5, 0.3759], ["Ga", 0.1667, 0.8333, 0.3759], ["Ga", 0.0, 0.0, 0.3759], ["Ga", 0.1667, 0.3333, 0.3759], ["Ga", 0.3333, 0.6667, 0.3759], ["Ga", 0.3333, 0.1667, 0.3759], ["Ga", 0.5, 0.5, 0.3759], ["Ga", 0.6667, 0.8333, 0.3759], ["Ga", 0.5, 0.0, 0.3759], ["Ga", 0.6667, 0.3333, 0.3759], ["Ga", 0.8333, 0.6667, 0.3759], ["Ga", 0.8333, 0.1667, 0.3759], ["N", 0.1667, 0.6667, 0.3623], ["N", 0.3333, 1.0, 0.3623], ["N", 0.1667, 0.1667, 0.3623], ["N", 0.3333, 0.5, 0.3623], ["N", 0.5, 0.8333, 0.3623], ["N", 0.5, 0.3333, 0.3623], ["N", 0.6667, 0.6667, 0.3623], ["N", 0.8333, 1.0, 0.3623], ["N", 0.6667, 0.1667, 0.3623], ["N", 0.8333, 0.5, 0.3623], ["N", 0.0, 0.8333, 0.3623], ["N", 1.0, 0.3333, 0.3623], ["H", 0.3333, 1.0, 0.3406], ["H", 0.1667, 0.1667, 0.3406], ["H", 0.3333, 0.5, 0.3406], ["H", 0.5, 0.8333, 0.3406], ["H", 0.6667, 0.6667, 0.3406], ["H", 0.6667, 0.1667, 0.3406], ["H", 0.8333, 0.5, 0.3406], ["H", 0.0, 0.8333, 0.3406], ["H", 1.0, 0.3333, 0.3406], ["Ga", 0.0079, 0.5003, 0.9966], ["Ga", 0.1688, 0.8312, 0.9997], ["Ga", 0.0061, 0.9981, 0.0012], ["Ga", 0.1647, 0.3317, 0.9985], ["Ga", 0.3352, 0.6686, 0.0015], ["Ga", 0.334, 0.1666, 0.0007], ["Ga", 0.5006, 0.4977, 0.008], ["Ga", 0.6714, 0.8342, 0.9996], ["Ga", 0.5005, 0.0014, 0.9999], ["Ga", 0.6723, 0.3311, 0.998], ["Ga", 0.838, 0.6641, 0.9972], ["Ga", 0.8379, 0.1641, 0.0004], ["N", 0.1678, 0.664, 0.0141], ["N", 0.3348, 0.0007, 0.014], ["N", 0.1695, 0.1694, 0.0138], ["N", 0.3332, 0.4982, 0.014], ["N", 0.5047, 0.8357, 0.0132], ["N", 0.5061, 0.3328, 0.014], ["N", 0.6699, 0.666, 0.0131], ["N", 0.8371, 0.9971, 0.0142], ["N", 0.6701, 0.1649, 0.0133], ["N", 0.8386, 0.4978, 0.0116], ["N", 0.9998, 0.829, 0.0137], ["N", 0.0019, 0.3336, 0.0134], ["Ga", 0.1653, 0.6658, 0.055], ["Ga", 0.3331, 0.9993, 0.0551], ["Ga", 0.1667, 0.1674, 0.0551], ["Ga", 0.3309, 0.4994, 0.0559], ["Ga", 0.501, 0.8344, 0.0549], ["Ga", 0.5012, 0.3312, 0.0559], ["Ga", 0.6699, 0.669, 0.0555], ["Ga", 0.8341, 0.0001, 0.0553], ["Ga", 0.6673, 0.1664, 0.0547], ["Ga", 0.8349, 0.4998, 0.0537], ["Ga", 0.9999, 0.8323, 0.0548], ["Ga", 0.0001, 0.3342, 0.0546], ["N", 0.0, 0.5, 0.0689], ["N", 0.1667, 0.8333, 0.0689], ["N", 0.0, 0.0, 0.0689], ["N", 0.1667, 0.3333, 0.0689], ["N", 0.3333, 0.6667, 0.0689], ["N", 0.3333, 0.1667, 0.0689], ["N", 0.5, 0.5, 0.0689], ["N", 0.6667, 0.8333, 0.0689], ["N", 0.5, 0.0, 0.0689], ["N", 0.6667, 0.3333, 0.0689], ["N", 0.8333, 0.6667, 0.0689], ["N", 0.8333, 0.1667, 0.0689], ["Ga", 0.0, 0.5, 0.1105], ["Ga", 0.1667, 0.8333, 0.1105], ["Ga", 0.0, 0.0, 0.1105], ["Ga", 0.1667, 0.3333, 0.1105], ["Ga", 0.3333, 0.6667, 0.1105], ["Ga", 0.3333, 0.1667, 0.1105], ["Ga", 0.5, 0.5, 0.1105], ["Ga", 0.6667, 0.8333, 0.1105], ["Ga", 0.5, 0.0, 0.1105], ["Ga", 0.6667, 0.3333, 0.1105], ["Ga", 0.8333, 0.6667, 0.1105], ["Ga", 0.8333, 0.1667, 0.1105], ["N", 0.1667, 0.6667, 0.1241], ["N", 0.3333, 1.0, 0.1241], ["N", 0.1667, 0.1667, 0.1241], ["N", 0.3333, 0.5, 0.1241], ["N", 0.5, 0.8333, 0.1241], ["N", 0.5, 0.3333, 0.1241], ["N", 0.6667, 0.6667, 0.1241], ["N", 0.8333, 1.0, 0.1241], ["N", 0.6667, 0.1667, 0.1241], ["N", 0.8333, 0.5, 0.1241], ["N", 0.0, 0.8333, 0.1241], ["N", 1.0, 0.3333, 0.1241], ["Ga", 0.1667, 0.6667, 0.1658], ["Ga", 0.3333, 1.0, 0.1658], ["Ga", 0.1667, 0.1667, 0.1658], ["Ga", 0.3333, 0.5, 0.1658], ["Ga", 0.5, 0.8333, 0.1658], ["Ga", 0.5, 0.3333, 0.1658], ["Ga", 0.6667, 0.6667, 0.1658], ["Ga", 0.8333, 1.0, 0.1658], ["Ga", 0.6667, 0.1667, 0.1658], ["Ga", 0.8333, 0.5, 0.1658], ["Ga", 0.0, 0.8333, 0.1658], ["Ga", 1.0, 0.3333, 0.1658], ["N", 0.0, 0.5, 0.1794], ["N", 0.1667, 0.8333, 0.1794], ["N", 0.0, 0.0, 0.1794], ["N", 0.1667, 0.3333, 0.1794], ["N", 0.3333, 0.6667, 0.1794], ["N", 0.3333, 0.1667, 0.1794], ["N", 0.5, 0.5, 0.1794], ["N", 0.6667, 0.8333, 0.1794], ["N", 0.5, 0.0, 0.1794], ["N", 0.6667, 0.3333, 0.1794], ["N", 0.8333, 0.6667, 0.1794], ["N", 0.8333, 0.1667, 0.1794], ["Ga", 0.0, 0.5, 0.221], ["Ga", 0.1667, 0.8333, 0.221], ["Ga", 0.0, 0.0, 0.221], ["Ga", 0.1667, 0.3333, 0.221], ["Ga", 0.3333, 0.6667, 0.221], ["Ga", 0.3333, 0.1667, 0.221], ["Ga", 0.5, 0.5, 0.221], ["Ga", 0.6667, 0.8333, 0.221], ["Ga", 0.5, 0.0, 0.221], ["Ga", 0.6667, 0.3333, 0.221], ["Ga", 0.8333, 0.6667, 0.221], ["Ga", 0.8333, 0.1667, 0.221], ["N", 0.1667, 0.6667, 0.2346], ["N", 0.3333, 1.0, 0.2346], ["N", 0.1667, 0.1667, 0.2346], ["N", 0.3333, 0.5, 0.2346], ["N", 0.5, 0.8333, 0.2346], ["N", 0.5, 0.3333, 0.2346], ["N", 0.6667, 0.6667, 0.2346], ["N", 0.8333, 1.0, 0.2346], ["N", 0.6667, 0.1667, 0.2346], ["N", 0.8333, 0.5, 0.2346], ["N", 0.0, 0.8333, 0.2346], ["N", 1.0, 0.3333, 0.2346], ["H", 0.3333, 1.0, 0.2563], ["H", 0.1667, 0.1667, 0.2563], ["H", 0.3333, 0.5, 0.2563], ["H", 0.5, 0.8333, 0.2563], ["H", 0.6667, 0.6667, 0.2563], ["H", 0.6667, 0.1667, 0.2563], ["H", 0.8333, 0.5, 0.2563], ["H", 0.0, 0.8333, 0.2563], ["H", 1.0, 0.3333, 0.2563], ["O", 0.1734, 0.6899, 0.6859], ["N", 0.0431, 0.5146, 0.8357], ["La", 0.3759, 0.8711, 0.7923], ["La", 0.8118, 0.9346, 0.8732], ["O", 0.273, 0.917, 0.7513], ["La", 0.0814, 0.2779, 0.8465], ["O", 0.4938, 0.3362, 0.9178], ["Ta", 0.7223, 0.1708, 0.8414], ["O", 0.0348, 0.8112, 0.8117], ["O", 0.3025, 0.9945, 0.8323], ["O", 0.9735, 0.0427, 0.822], ["La", 0.9928, 0.7429, 0.6654], ["O", 0.6273, 0.9767, 0.8396], ["O", 0.1741, 0.332, 0.6345], ["O", 0.7897, 0.6285, 0.6377], ["O", 0.0181, 0.003, 0.962], ["O", 0.1981, 0.8313, 0.6374], ["O", 0.1669, 0.0616, 0.6257], ["O", 0.0352, 0.493, 0.9576], ["La", 0.7435, 0.9153, 0.7972], ["O", 0.0176, 0.8973, 0.8652], ["O", 0.6552, 0.2971, 0.9595], ["O", 0.7411, 0.7641, 0.8365], ["O", 0.5189, 0.4301, 0.8613], ["O", 0.8492, 0.8379, 0.9164], ["La", 0.1353, 0.4632, 0.6675], ["O", 0.8551, 0.1454, 0.962], ["La", 0.1243, 0.6978, 0.7352], ["La", 0.4236, 0.2693, 0.8219], ["Ta", 0.9385, 0.431, 0.8008], ["O", 0.7285, 0.7716, 0.7605], ["O", 0.2175, 0.1035, 0.7938], ["N", 0.5872, 0.2268, 0.848], ["La", 0.8865, 0.8853, 0.7222], ["O", 0.3439, 0.6665, 0.6387], ["O", 0.8162, 0.1974, 0.6378], ["O", 0.2484, 0.2923, 0.7457], ["La", 0.4672, 0.0891, 0.7273], ["La", 0.8627, 0.218, 0.733], ["O", 0.3407, 0.1811, 0.7011], ["O", 0.0805, 0.7029, 0.8801], ["O", 0.3527, 0.194, 0.9624], ["Ta", 0.6009, 0.3444, 0.8838], ["O", 0.4903, 0.7425, 0.801], ["La", 0.5761, 0.6071, 0.6592], ["La", 0.5092, 0.8374, 0.929], ["O", 0.9308, 0.6987, 0.7142], ["N", 0.8252, 0.2327, 0.8063], ["La", 0.0524, 0.8014, 0.9247], ["Ta", 0.1259, 0.1841, 0.7747], ["La", 0.2429, 0.2436, 0.9243], ["Ta", 0.2101, 0.5276, 0.9357], ["Ta", 0.1732, 0.6016, 0.8692], ["O", 0.5293, 0.3172, 0.745], ["La", 0.3379, 0.5207, 0.7766], ["La", 0.168, 0.1695, 0.6694], ["La", 0.8909, 0.6509, 0.8468], ["O", 0.9808, 0.5102, 0.6391], ["Ta", 0.1103, 0.9825, 0.8309], ["N", 0.7696, 0.498, 0.894], ["La", 0.7427, 0.361, 0.6636], ["O", 0.5974, 0.4467, 0.6917], ["O", 0.3421, 0.667, 0.9628], ["O", 0.0111, 0.2714, 0.6954], ["O", 0.584, 0.3085, 0.6323], ["O", 0.3149, 0.6922, 0.7544], ["O", 0.5877, 0.7555, 0.89], ["O", 0.5667, 0.9904, 0.763], ["N", 0.5931, 0.1685, 0.905], ["O", 0.9433, 0.0717, 0.7595], ["O", 0.2787, 0.6952, 0.91], ["La", 0.7048, 0.0045, 0.6676], ["O", 0.2245, 0.1769, 0.8512], ["O", 0.0801, 0.4444, 0.9025], ["O", 0.1628, 0.8168, 0.9622], ["O", 0.3425, 0.4304, 0.6865], ["O", 0.7335, 0.0156, 0.9152], ["O", 0.508, 0.4832, 0.7996], ["O", 0.6865, 0.8365, 0.9601], ["O", 0.3326, 0.7538, 0.8524], ["O", 0.49, 0.5424, 0.7385], ["O", 0.4543, 0.8848, 0.6931], ["Ta", 0.4359, 0.3748, 0.7148], ["O", 0.8121, 0.4969, 0.8032], ["La", 0.6778, 0.54, 0.7662], ["La", 0.5407, 0.7915, 0.7312], ["N", 0.4921, 0.9709, 0.6376], ["O", 0.4903, 0.0096, 0.9603], ["O", 0.9947, 0.9482, 0.6785], ["O", 0.3563, 0.4949, 0.923], ["La", 0.8448, 0.2841, 0.9218], ["La", 0.6545, 0.6014, 0.9262], ["La", 0.389, 0.9708, 0.8728], ["O", 0.6694, 0.8255, 0.6356], ["O", 0.7545, 0.9983, 0.7165], ["O", 0.8197, 0.6475, 0.9587], ["O", 0.6936, 0.2073, 0.7008], ["N", 0.1386, 0.3281, 0.7973], ["La", 0.4963, 0.6381, 0.847], ["O", 0.6619, 0.7546, 0.6933], ["O", 0.001, 0.1228, 0.9115], ["O", 0.2612, 0.4868, 0.8605], ["Ta", 0.4855, 0.1564, 0.938], ["Ta", 0.3495, 0.8255, 0.6577], ["Ta", 0.8694, 0.9987, 0.9393], ["O", 0.9974, 0.4715, 0.7622], ["O", 0.3079, 0.0342, 0.9148], ["O", 0.1725, 0.3516, 0.9597], ["O", 0.8535, 0.2037, 0.8699]]}, "definitions": "The barrier for holes is the channel's valence edge less the insulator's, and that for electrons is the insulator's conduction edge less the channel's. By our own rule, the glass's valence edge passes over one filled level for every 20 anions, which in oxides usually puts it 0.2 to 0.7 eV under the highest, and with nitrogen can put it further. Its conduction edge passes over up to as many empty levels that are spread over fewer than ten atoms.", "run_times": ["r²SCAN and HSE06 on the channel's crystal (4 atoms): 11 s on 16 vCPUs (Intel Xeon).", "melt, quench and vibrations of the glass with PET-MAD, 6 runs (92 atoms): 1,870 to 2,048 s each on 4 vCPUs (AMD EPYC).", "r²SCAN relaxation of the glass in the DFT code, 6 runs (92 atoms): 279 to 1,117 s each on 16 vCPUs (AMD EPYC, Intel Xeon).", "levels of the glass in the DFT code, once with HSE06 and twice with dielectric-dependent PBE0, 6 runs (92 atoms): 365 to 892 s each on 16 vCPUs (Intel Xeon).", "melt and quench of the insulator on the channel with PET-MAD, 10 runs (277 atoms): 1,135 to 2,462 s each on 16 vCPUs (AMD EPYC).", "r²SCAN relaxation of the stack in the DFT code, 10 runs (367 atoms): 418 to 1,374 s each on 16 vCPUs (AMD EPYC, Intel Xeon)."]}